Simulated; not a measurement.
{"formula": "MgZnSn2As4", "space_group": "I-4", "property": "effective masses", "method": {"name": "r²SCAN+rVV10 without spin–orbit coupling or phonons, as the bare bands' conductivity masses, averaged over each edge's carriers at 300 K", "program": "The DFT code and BoltzTraP2 26.3.1", "known_error": "In our tests against HSE06 with spin–orbit coupling, r²SCAN's mean masses were 8% off for the electrons of 12 semiconductors and 13% off for the holes of nine, which were mostly too light."}, "notes": ["A carrier's mass is the harmonic mean over directions.", "The distance to the next band is the least at one k-point, among the states within 0.1 eV of the edge.", "Spin–orbit coupling on its heavy atoms can change the masses markedly."], "caution": "The crystal's structure or ground state is in some doubt; see the notes after the results.", "values": {"electron_mass_mₑ": 0.064, "electron_masses_by_direction_mₑ": {"in the ab plane": 0.064, "along c": 0.064}, "electron_density_of_states_mass_mₑ": 0.058, "effective_density_of_conduction_states_at_300_K_per_cm3": 3.5e+17, "conduction_bottom_at": "Γ", "distance_to_the_next_conduction_band_eV": 0.87, "hole_mass_mₑ": 0.45, "hole_masses_by_direction_mₑ": {"in the ab plane": 0.45, "along c": 0.45}, "hole_density_of_states_mass_mₑ": 0.89, "effective_density_of_valence_states_at_300_K_per_cm3": 2.1e+19, "valence_top_at": "Γ", "distance_to_the_next_valence_band_eV": 0.0}, "structure": {"cell": {"a": 5.942, "c": 11.85}, "sites": [["Mg", "2a", 0, 0, 0], ["Zn", "2c", 0, 0.5, 0.25], ["Sn", "2b", 0, 0, 0.5], ["Sn", "2d", 0, 0.5, 0.75], ["As", "8g", 0.2375, 0.2592, 0.1288]], "relaxed_in": "r²SCAN+rVV10", "starting_structure": "a calculated one from the Open Quantum Materials Database"}, "ground_state": {"method": "r²SCAN+rVV10", "program": "dft", "energy_above_hull_meV_per_atom": 8, "magnetic_order": "none"}, "notes_on_the_results": {"notes": ["The remaining notes are on the crystal's structure and ground state.", "At its size, the gap in r²SCAN+rVV10 is typically 20 to 40% too narrow, by our tests, and can be under half the real one."]}, "run_times": {"this_property": ["r²SCAN+rVV10 single point with band energies (8 atoms, 128 k-points, bands at 39 k-points): 49 s on 4 vCPUs (Intel Xeon).", "r²SCAN+rVV10 single point with band energies, 5 runs (8 atoms, 128 k-points): from 13 s (bands at 166 k-points) to 36 s (bands at 320 k-points) on 16 vCPUs, summing to 1.7 min.", "BoltzTraP2, band interpolation and Boltzmann transport (8 atoms, 4 bands, 707 irreducible k-points): 19 s on 4 vCPUs (Intel Xeon).", "Together these used 32 vCPU-minutes."]}}